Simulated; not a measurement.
{"formula": "MnOF2", "space_group": "P2_1/c", "property": "magnetic ground state among collinear orders", "method": {"name": "r²SCAN", "program": "dft", "known_error": "On insulators without a U in our tests, it told rightly whether a magnet has a net moment or is an antiferromagnet in 124 of 135, missed measured ordered moments by 0.4 μB on average, and gave an order to 9 of 22 that really have none. Its competing phases and elements may have used any of our builds. Put on one zero, their energies agreed within 0.13 meV per atom in nine of ten, but about one magnetic run in fifty ended in another state."}, "notes": ["The moments are spins alone, and a site's is that within a sphere whose radius is about 0.4 of its atom's shortest bond."], "caution": "Some of these results are doubtful; see the notes after them.", "structure": {"cell": {"a": 7.455, "b": 4.837, "c": 5.784, "beta": 102.11}, "sites": [["Mn", "4e", 0.182, 0.0148, 0.3897], ["O", "4e", 0.4423, 0.5957, 1.003], ["F", "4e", 0.0845, 0.6601, 0.1789], ["F", "4e", 0.2415, 0.1536, 0.0964]], "relaxed_in": "r²SCAN", "starting_structure": "a calculated one from the Alexandria database"}, "values": {"magnetic_order": "antiferromagnetic", "kind_of_order_is_decided_in_this_method": true, "net_moment_μB_per_formula_unit": 0.0, "site_moments_μB": {"Mn": [3.8, -3.8], "O": [0.39, -0.39]}, "list_of_orders": [{"order": "the ground state's order (spins opposed in none of the Mn–Mn pairs at 3.25 Å, all at 3.69 Å and none at 4.84 Å)", "energy_meV_per_magnetic_atom": -23}, {"order": "spins opposed in all of the Mn–Mn pairs at 3.25 Å, all at 3.69 Å and none at 4.84 Å", "energy_meV_per_magnetic_atom": -19.0}, {"order": "spins opposed in none of the Mn–Mn pairs at 3.25 Å, half at 3.69 Å and none at 4.84 Å", "energy_meV_per_magnetic_atom": -11.6}, {"order": "spins opposed in none of the Mn–Mn pairs at 3.25 Å, half at 3.69 Å and all at 4.84 Å", "energy_meV_per_magnetic_atom": -11.5}, {"order": "parallel spins", "energy_meV_per_magnetic_atom": 0}]}, "ground_state": {"method": "r²SCAN", "program": "dft", "energy_above_hull_meV_per_atom": 238}, "notes_on_the_results": {"notes": ["By their coarse meshes of k-points, the list's energies can be several meV off.", "In r²SCAN+U the crystal comes out ferromagnetic instead.", "Spins are parallel out to 3.24 Å, and opposed in all of the Mn–Mn pairs at 3.68 Å and in all at 3.74 Å. The spins form alternating (010) layers, 2.4 Å apart.", "This is the lowest state found from 16 collinear starts. The list's distances and energies, per Mn, are from rougher runs with fewer k-points, on the structure relaxed from parallel spins. With the two compared states relaxed and with the full k-points, this state lies 25 meV per Mn below parallel spins. The list leaves out further states, from −9.0 up. In the list, the state at 0 is a metal.", "Without a U, the gap in r²SCAN of a compound with moments on an open d shell can be several times too narrow."]}}